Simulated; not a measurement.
{"formula": "Mg3Sc2TaN6", "space_group": "C2/m", "property": "electric field gradients and quadrupole couplings", "method": {"name": "r²SCAN", "program": "dft", "known_error": "In our tests on 74 crystals, 83 quadrupole couplings of various elements lay typically 10% from the measured ones, and within 25% four times in five, though small ones can be far off."}, "notes": ["The gradients are for atoms at rest. Vzz is the tensor's principal value of largest size. A coupling is the size of eQVzz/h, for the isotope's tabulated quadrupole moment Q (Stone, IAEA, INDC(NDS)-0833, 2021). A site's number counts its element's sites in the structure's order.", "Spin–orbit coupling is left out, which can move the gradients at and beside Ta. In our tests it moved some heavy elements' by next to nothing, and Bi's in Bi₂Se₃ by over half."], "structure": {"cell": {"a": 5.437, "b": 9.413, "c": 5.374, "beta": 109.8}, "sites": [["Mg", "2a", 0, 0, 0], ["Mg", "4g", 0, 0.3323, 0], ["Sc", "4h", 0, 0.1666, 0.5], ["Ta", "2d", 0, 0.5, 0.5], ["N", "4i", 0.2588, 0, 0.7347], ["N", "8j", 0.2395, 0.3399, 0.7385]], "relaxed_in": "r²SCAN", "starting_structure": "a calculated one from the Alexandria database"}, "values": {"sites": {"Mg1": {"Vzz_1e21_V_per_m2": 1.03, "asymmetry": 0.02, "isotope": "25Mg", "quadrupole_coupling_size_MHz": 4.94, "highest_NQR_line_MHz": 1.48}, "Mg2": {"Vzz_1e21_V_per_m2": -0.48, "asymmetry": 0.02, "isotope": "25Mg", "quadrupole_coupling_size_MHz": 2.31, "highest_NQR_line_MHz": 0.693}, "Sc": {"Vzz_1e21_V_per_m2": 0.78, "asymmetry": 0.31, "Vzz_axis": "at 61° to its shortest bond (to N)", "isotope": "45Sc", "quadrupole_coupling_size_MHz": 4.13, "highest_NQR_line_MHz": 0.877}, "Ta": {"Vzz_1e21_V_per_m2": -2.81, "asymmetry": 0.47, "isotope": "181Ta", "quadrupole_coupling_size_MHz": 215, "highest_NQR_line_MHz": 45.0}, "N1": {"Vzz_1e21_V_per_m2": 0.53, "asymmetry": 0.07, "isotope": "14N", "quadrupole_coupling_size_MHz": 0.262, "highest_NQR_line_MHz": 0.201}, "N2": {"Vzz_1e21_V_per_m2": 0.55, "asymmetry": 0.05, "isotope": "14N", "quadrupole_coupling_size_MHz": 0.27, "highest_NQR_line_MHz": 0.206}}}, "ground_state": {"method": "r²SCAN", "program": "dft", "energy_above_hull_meV_per_atom": 76, "magnetic_order": "none"}, "notes_on_the_results": {"notes": ["At Mg1, Mg2, Ta, N1 and N2, a coarser mesh of k-points may change the gradient by up to a quarter, or by 0.04 × 10²¹ V/m² where it is small.", "The remaining notes are on the crystal's structure and ground state.", "The ground state's Fermi level lies about 0.5 eV below a gap of about 1.7 eV, with 1 hole between them for every 12 atoms."]}, "run_times": {"this_property": ["r²SCAN single point with electric field gradients, 2 runs (12 atoms): 12 s (9×9×9 k-mesh) and 15 s (1,470 k-points) on 16 vCPUs (AMD EPYC)."]}}